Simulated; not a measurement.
{"formula": "ScZn2In", "space_group": "Ama2", "property": "electric field gradients and quadrupole couplings", "method": {"name": "r²SCAN", "program": "dft", "known_error": "In our tests on 74 crystals, 83 quadrupole couplings of various elements lay typically 10% from the measured ones, and within 25% four times in five, though small ones can be far off."}, "notes": ["The gradients are for atoms at rest. Vzz is the tensor's principal value of largest size. A coupling is the size of eQVzz/h, for the isotope's tabulated quadrupole moment Q (Stone, IAEA, INDC(NDS)-0833, 2021). A site's number counts its element's sites in the structure's order.", "Spin–orbit coupling is left out, which can move the gradients at and beside In. In our tests it moved some heavy elements' by next to nothing, and Bi's in Bi₂Se₃ by over half."], "caution": "Some of these results are doubtful; see the notes after them.", "structure": {"cell": {"a": 4.439, "b": 10.085, "c": 6.587}, "sites": [["Sc", "4b", 0.25, 0.138, 0], ["Zn", "4b", 0.25, 0.1759, 0.4636], ["Zn", "4b", 0.25, 0.4114, 0.771], ["In", "4b", 0.25, 0.3992, 0.2028]], "relaxed_in": "r²SCAN", "starting_structure": "a calculated one from the Open Quantum Materials Database"}, "values": {"sites": {"Sc": {"Vzz_1e21_V_per_m2": 1.09, "asymmetry": 0.96, "isotope": "45Sc", "quadrupole_coupling_size_MHz": 5.8, "highest_NQR_line_MHz": 1.12}, "Zn1": {"Vzz_1e21_V_per_m2": -3.17, "asymmetry": 0.91, "isotope": "67Zn", "quadrupole_coupling_size_MHz": 9.36, "highest_NQR_line_MHz": 2.51}, "Zn2": {"Vzz_1e21_V_per_m2": 3.57, "asymmetry": 0.41, "isotope": "67Zn", "quadrupole_coupling_size_MHz": 10.5, "highest_NQR_line_MHz": 3.06}, "In": {"Vzz_1e21_V_per_m2": -9.17, "asymmetry": 0.9, "Vzz_axis": "at 53° to its shortest bond (to Zn)", "isotope": "115In", "quadrupole_coupling_size_MHz": 171, "highest_NQR_line_MHz": 26.6}}}, "ground_state": {"method": "r²SCAN", "program": "dft", "energy_above_hull_meV_per_atom": 83, "magnetic_order": "none"}, "notes_on_the_results": {"notes": ["By Löwdin's projections, In's p orbital along the axis of Vzz holds 1.08 electrons, and the two across it 0.94 each on average. These counts move charge from anions to cations, so they compare only between sites with like neighbours, and to about 0.03 electron. In our tests an imbalance of under 0.2 electron followed the gradient poorly.", "At Sc, Zn1 and Zn2, a coarser mesh of k-points may change the gradient by up to a quarter, or by 0.04 × 10²¹ V/m² where it is small.", "Where the asymmetry is near 1, Vzz's sign and axis say little."]}, "run_times": {"this_property": ["r²SCAN single point with electric field gradients, 2 runs (8 atoms): 27 s (1,408 k-points) and 58 s (2,688 k-points) on 16 vCPUs (Intel Xeon).", "r²SCAN single point (8 atoms, 648 k-points): 78 s on 4 vCPUs (Intel Xeon).", "Together these used 28 vCPU-minutes."]}}